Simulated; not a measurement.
{"formula": "Co5PdSe8", "space_group": "F-43m", "property": "band gap", "method": {"name": "HSE06, without phonons or spin–orbit coupling", "program": "dft", "known_error": "In our tests HSE06 and r²SCAN disagreed on which magnets are half-metals, as on Co₂MnSi and Co₂FeSi, and we have no test of one spin's gap against measurement."}, "notes": ["HSE06 exaggerates a metal's splitting of the spins, and can make a half-metal of one that really has no such gap, or no moments.", "The calculation keeps the crystal's symmetry, so it could miss a gap that needs orbitals or charges to order, or atoms to pair.", "Spin–orbit coupling, which is left out, can open a gap in a partly filled 4d or 5d shell.", "The remaining notes are on the crystal's structure and ground state.", "Without a U, r²SCAN can turn an insulating sulfide or selenide with moments into a metal, as r²SCAN did GaV₄S₈ in our tests, though most such metals had no gap in HSE06 either.", "r²SCAN can give a metal moments that are too large, or that the real one lacks, and can choose the wrong order."], "structure": {"cell": {"a": 10.01}, "sites": [["Co", "4a", 0, 0, 0], ["Co", "16e", 0.6247, 0.6247, 0.6247], ["Pd", "4c", 0.25, 0.25, 0.25], ["Se", "16e", 0.39, 0.39, 0.39], ["Se", "16e", 0.8641, 0.8641, 0.8641]], "relaxed_in": "r²SCAN", "starting_structure": "a calculated one from the Alexandria database"}, "values": {"band_gap_eV": 0.0, "gap_of_one_spin_eV": 1.13}, "ground_state": {"method": "r²SCAN", "program": "dft", "energy_above_hull_meV_per_atom": 13, "band_gap_eV": 0.0, "magnetic_order": "ferromagnetic"}, "notes_on_the_results": {"notes": ["It is a half-metal in HSE06: the minority spin has a gap of 1.13 eV, with the Fermi level about 0.2 eV above the gap's lower edge.", "In r²SCAN it isn't a half-metal."]}, "run_times": {"this_property": ["HSE06 single point with band energies, 2 runs (14 atoms, 4×4×4 k-mesh, bands at 4 k-points, spin-polarised): 1.7 to 2.1 min each on 16 vCPUs (AMD EPYC).", "PBEsol+U single point (14 atoms, 2×2×2 k-mesh, spin-polarised): 14 s on 4 vCPUs (AMD EPYC).", "PBEsol+U search for the lowest filling of the orbitals (14 atoms, 2×2×2 k-mesh, spin-polarised, light settings): 2.0 min on 4 vCPUs (AMD EPYC).", "PBEsol+U single point, 5 runs (14 atoms, 2×2×2 k-mesh, spin-polarised): 9 to 15 s each on 4 vCPUs (AMD EPYC), summing to 68 s.", "Together these used 75 vCPU-minutes."]}}